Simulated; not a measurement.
{"formula": "InAlN2", "space_group": "Pna2_1", "property": "point defect", "of": {"defect": "Si on Al's site"}, "method": {"name": "r²SCAN supercell at one k-point, searched from several starting structures in PBEsol, corrected for its size, and set against HSE06's band edges", "program": "VASP 6.6.1, with our DFT code for the band edges and the permittivity, and pydefect 0.10.1 for the correction", "known_error": "Twenty donors' levels were 0.15 eV from measured ones on average, but the seven deeper than 0.1 eV were 0.4 off and the worst 1.4; formation energies were 0.5 eV off for Schottky and Frenkel pairs, nearly all in halides, and a like calculation of neutral oxygen vacancies was 0.8 eV off."}, "notes": ["Charges from +1 to −1 were calculated, in a supercell of 64 atoms whose images lie 10.3 Å apart. There, at one mean-value k-point, away from Γ, VASP relaxed eight defect structures with PBEsol, and then, with r²SCAN, the best at each charge that the defect held. A relaxation stops, often at its first step in the second functional, once it is predicted to gain under 4 meV more in the first or 8 meV in the second, and that gain is counted. One that runs out of steps may have up to 50 meV left. The size correction (after Kumagai and Oba) uses a static permittivity of 9.7 to 11.2 by axis.", "The remaining notes are on the crystal's structure and ground state.", "The gap in r²SCAN is typically 20 to 30% too narrow, by our tests."], "caution": "Some of these results are doubtful; see the notes after them.", "values": {"host_band_gap_eV": 2.78, "stable_charges": [1, 0], "transition_levels": [{"charges": "+1/0", "above_valence_band_eV": 2.75, "below_conduction_band_eV": 0.03, "kind": "shallow donor"}], "formation_energy_with_fermi_level_at_valence_band_top_eV": {"+1": -2.35, "0": 0.39}, "formation_energy_with_fermi_level_in_mid_gap_eV": -0.96, "growth_for_these_energies": {"chemical_potentials_from_elements_at_0_K_eV": {"Si": -2.73, "Al": -3.06}, "in_equilibrium_with": ["the phases into which the crystal would decompose, in its place", "elemental In", "solid AlN from the Materials Project", "solid Si₃N₄ from the Materials Project"]}}, "structure": {"cell": {"a": 5.714, "b": 6.646, "c": 5.359}, "sites": [["In", "4a", 0.0908, 0.1235, 0], ["Al", "4a", 0.0761, 0.6256, 0.0028], ["N", "4a", 0.0596, 0.6032, 0.3545], ["N", "4a", 0.1042, 0.147, 0.4061]], "relaxed_in": "r²SCAN", "starting_structure": "a calculated one from the Materials Project"}, "ground_state": {"method": "r²SCAN", "program": "our DFT code", "energy_above_hull_meV_per_atom": 14, "magnetic_order": "none"}, "notes_on_the_results": {"notes": ["Aligned by the mean electrostatic potential, HSE06's valence-band top lies 0.59 eV below r²SCAN's, and its conduction-band bottom 0.12 eV above r²SCAN's, whose gap is 2.07 eV with the supercell's settings. Unless it is said below, a deep level stays put while those edges move, so its depth changes by that edge's shift.", "The level (+1/0) is shallow: no deeper state of its electron was found by a search that began in PBEsol, and a hydrogen-like model with a calculated band mass of 0.23 free-electron masses binds it by roughly 0.03 eV.", "At a charge of +1, it has 4 N at 1.78 Å, where Al had 4 N at 1.90 Å.", "By these energies the crystal can't form from N₂ at 1000 K and 1 bar (−1.03 eV for N), so, of the growths that its competing phases allow, the one that needs the least of that gas is taken, whether or not it is the best. These energies put the crystal 14 meV per atom above its competing phases of other formulas, which is within the functional's error, so it is taken as level with them, which narrows the chemical potentials' range or fixes them.", "At a charge of −1 the extra electrons spread widely from each of the search's usual starting structures that settled in PBEsol, whose conduction band lies too low. So four distorted starting structures were relaxed again at a k-point where that band lies 0.76 eV higher. None gave a settled structure with those electrons localised in the gap. A DX centre isn't ruled out.", "With the Fermi level less than 2.35 eV above the valence-band top its energy is below zero, so it would form until it had pushed the Fermi level back.", "Only the nearest neighbours are listed, so longer bonds may be left out. HSE06 often makes so wide a gap too narrow, by a few tenths of an eV or, in the widest, by over 2 eV, so levels may lie further from one edge or both than is given, and one just inside the true gap may be missed. The edges' error also passes into the formation energies of charged states, and of those with a shallow or localised carrier."]}, "run_times": {"this_property": ["Our DFT code, r²SCAN single point (16 atoms, 48 k-points): 12 s on 4 vCPUs (Intel Xeon 6975P-C).", "Our DFT code, HSE06 single point with band energies (16 atoms, 54 k-points, bands at 2 k-points): 54 s on 16 vCPUs (AMD EPYC).", "Our DFT code, r²SCAN single point with band energies (16 atoms, 108 k-points, bands at 4 k-points): 10 s on 4 vCPUs (AMD EPYC 9R45).", "Our DFT code, r²SCAN DFPT Γ-point phonons, permittivity and Born charges with their ground state (16 atoms, 72 k-points, further k-points of its own for the field's response): 5 s on one H100 GPU.", "pydefect, finite-size charge corrections, 7 runs: 2 to 3 s each on 4 vCPUs (AMD EPYC), summing to 15 s.", "Its runs, timed or not, include those on the perfect crystal, and any on an element, but not those behind its hull of competing phases."]}}